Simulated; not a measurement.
{"formula": "Ba2Zn2ClF7", "space_group": "P2_1/m", "property": "Seebeck coefficient against doping and temperature", "of": {"carriers": "holes"}, "method": {"name": "Boltzmann equation at a constant relaxation time, on r²SCAN's bands with spin–orbit coupling", "program": "The DFT code and BoltzTraP2 26.3.1", "known_error": "In our only tests with gaps over 1 eV in r²SCAN, on three oxides and TiCoSb, whose gaps reach 2.2 eV, it fell short of all 14 measured coefficients, typically by a third. Our checks add no k-points between the lines that a note describes, so a value can occasionally be off by several times what they show, above all where many bands cross near an edge, as in a supercell."}, "notes": ["Each mass is that of one parabolic band with as many holes and the same conductivity or Seebeck coefficient.", "While one sign of carrier conducts, the coefficient depends on how the relaxation time changes with energy, and not on its length. The second set of values has scattering in proportion to the density of states, which in doped crystals missed measurements by more, nearly always falling short, and sometimes had the wrong sign.", "Doping only moves the Fermi level in the static crystal's bands, which is crude at 10²¹ per cm³. Phonon drag and polarons are left out, and whether the crystal can be so doped or so heated isn't calculated.", "The remaining notes are on the crystal's structure and ground state.", "The gap of a halide in r²SCAN is typically 25 to 35% too narrow, by our tests."], "caution": "Some of these results are doubtful; see the notes after them.", "values": {"net_doping_per_cm3": [1e+18, 1e+19, 1e+20, 1e+21], "seebeck_coefficient_microvolt_per_K": {"300 K": [749, 550, 352, 161], "600 K": [814, 616, 417, 220], "900 K": [841, 643, 444, 245]}, "seebeck_coefficient_with_scattering_by_density_of_states_microvolt_per_K": {"300 K": [721, 522, 323, 124], "600 K": [791, 593, 394, 200], "900 K": [830, 632, 433, 237]}, "seebeck_coefficient_by_axis_microvolt_per_K": {"best conducting": {"300 K": [736, 537, 339, 145], "600 K": [799, 601, 403, 206], "900 K": [828, 629, 431, 232]}, "second": {"300 K": [845, 647, 448, 240], "600 K": [867, 668, 469, 266], "900 K": [877, 679, 480, 278]}, "third": {"300 K": [null, null, null, null], "600 K": [null, null, null, null], "900 K": [null, null, null, null]}}, "conductivity_over_relaxation_time_1e18_per_ohm_m_s": {"300 K": [0.01, 0.1, 1.0, 9.5], "600 K": [0.0079, 0.079, 0.78, 7.4], "900 K": [0.0064, 0.064, 0.64, 6.1]}, "conductivity_over_relaxation_time_by_axis_1e18_per_ohm_m_s": {"best conducting": {"300 K": [0.027, 0.27, 2.7, 24], "600 K": [0.018, 0.18, 1.8, 17], "900 K": [0.014, 0.14, 1.4, 13]}, "second": {"300 K": [0.0036, 0.036, 0.37, 4.6], "600 K": [0.005, 0.05, 0.51, 5.3], "900 K": [0.005, 0.05, 0.5, 5.0]}, "third": {"300 K": [null, null, null, null], "600 K": [null, null, null, null], "900 K": [null, null, null, null]}}, "fermi_level_below_the_valence_band_top_eV": {"300 K": [-0.18, -0.12, -0.05, 0.02], "600 K": [-0.4, -0.28, -0.16, -0.03], "900 K": [-0.63, -0.45, -0.27, -0.09]}, "conductivity_mass_in_electron_masses": {"300 K": [2.7, 2.7, 2.8, 3.0], "600 K": [3.6, 3.6, 3.6, 3.8], "900 K": [4.4, 4.4, 4.4, 4.6]}, "seebeck_mass_in_electron_masses": {"300 K": [7.2, 7.2, 7.2, 6.7], "600 K": [6.0, 6.0, 6.0, 5.7], "900 K": [4.9, 4.9, 4.9, 4.7]}, "highest_power_factor_over_relaxation_time_1e10_W_per_m_K2_s": {"300 K": 24, "600 K": 36, "900 K": 37}, "doping_at_that_power_factor_per_cm3": {"300 K": 9e+20, "600 K": 1e+21, "900 K": 1e+21}, "seebeck_coefficient_at_that_power_factor_microvolt_per_K": {"300 K": 170, "600 K": 220, "900 K": 245}, "gap_of_these_bands_eV": 5.24}, "structure": {"cell": {"a": 7.668, "b": 5.797, "c": 8.923, "beta": 106.9}, "sites": [["Ba", "2e", 0.1662, 0.25, 0.4107], ["Ba", "2e", 0.2017, 0.25, 0.9267], ["Zn", "2e", 0.6724, 0.25, 0.2662], ["Zn", "2e", 0.6851, 0.25, 0.8281], ["Cl", "2e", 0.62, 0.25, 0.5311], ["F", "2e", 0.7544, 0.25, 0.0678], ["F", "4f", 0.1271, 0.5075, 0.1587], ["F", "4f", 0.1396, 0.5014, 0.6549], ["F", "4f", 0.493, 0.0024, 0.1702]], "relaxed_in": "r²SCAN", "starting_structure": "a measured one from the Crystallography Open Database"}, "ground_state": {"method": "r²SCAN", "program": "dft", "energy_above_hull_meV_per_atom": 0, "magnetic_order": "none"}, "notes_on_the_results": {"notes": ["The bands have a gap of 5.24 eV, against a gap of 5.24 eV without spin–orbit coupling.", "Within 0.3 eV of their top, the valence bands have maxima at the zone-boundary point k = (0.5, 0, 0) (one valley), at the zone-boundary point k = (0, 0.5, 0) (one valley, 0.04 eV lower), at the zone-boundary point k = (0.5, 0, 0) (one valley, 0.04 eV lower), at a point near k = (0.27, 0.01, 0.12) (one valley, 0.08 eV lower) and further off at other points. Here k is in the reciprocal axes of the conventional cell. Valleys with a barrier of under 15 meV between them count as one. Where two bands cross, the interpolation can make the crossing look like a valley.", "The sums count the calculated bands' states within 1.2 eV of the band edges, with BoltzTraP2's limit on the Fermi function's argument (fd._FD_XMAX) set to 60. For the second set, our script finds the mean squared velocity at each energy in bins of 0.005 meV, on up to eight randomly shifted k-meshes.", "BoltzTraP2 interpolated the bands from 661 k-points that symmetry leaves distinct, and misses further points near the edges by about 1 meV. The crystal's lattice planes lie up to 8.5 Å apart, so each k-point near a band edge was put on a line of 16 across the zone, at right angles to those planes. As a check, the sums were repeated with lines of half as many, and with a Fourier series that is smoother from one line to the next, each time with other random shifts. That changes the given tables of Seebeck coefficients and conductivities by 5% or less, with a coefficient's size taken as at least 86 μV/K and at most 500. Any that it changes by over 5%, or doesn't give, is null, as is an axis's coefficient wherever its conductivity is. So is any mass or power factor that rests on one, or itself changes by over 10%, or whose best doping isn't settled.", "The values without an axis are for grains of all orientations side by side. In so low a symmetry the axes are the conductivity's principal ones, which are found anew at each doping and temperature. It can conduct under 5% as well along the third as it does at best, so the coefficient there is of little use.", "The highest power factor is sought among the dopings of 10¹⁷ to 10²¹ per cm³ that give the coefficient the carriers' own sign, and leave the Fermi level within 0.5 eV of the gap. At 600 and 900 K it is still rising at one of those limits."]}, "run_times": {"this_property": ["r²SCAN+SOC single point with band energies, 3 runs (24 atoms, 24 k-points): from 42 s (bands at 42 k-points) to 74 s (bands at 196 k-points) on 16 vCPUs, summing to 3.0 min.", "r²SCAN+SOC single point with band energies, 3 runs (24 atoms, 24 k-points): from 93 s (bands at 141 k-points) to 2.6 min (bands at 140 k-points) on 16 vCPUs (Intel Xeon), summing to 5.9 min.", "BoltzTraP2, band interpolation and Boltzmann transport, 3 runs (24 atoms, 12 bands): from 14 s (417 irreducible k-points) to 18 s (661 irreducible k-points) on 4 vCPUs (Intel Xeon), summing to 49 s.", "BoltzTraP2, band interpolation and search for valleys (24 atoms, 12 bands, 245 irreducible k-points): 2 s on 4 vCPUs (Intel Xeon).", "Together these used 2.4 vCPU-hours."]}}